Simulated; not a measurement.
{"formula": "La4Bi2AsS", "space_group": "Imma", "property": "electric field gradients and quadrupole couplings", "method": {"name": "r²SCAN+rVV10", "program": "dft", "known_error": "In our tests on 74 crystals, 83 quadrupole couplings of various elements lay typically 10% from the measured ones, and within 25% four times in five, though small ones can be far off."}, "notes": ["The gradients are for atoms at rest. Vzz is the tensor's principal value of largest size. A coupling is the size of eQVzz/h, for the isotope's tabulated quadrupole moment Q (Stone, IAEA, INDC(NDS)-0833, 2021, and for Bi arXiv:2503.19488). A site's number counts its element's sites in the structure's order. The gradients are calculated with harder PAW data than usual, which can change the gradients at elements other than Bi by about a tenth.", "Spin–orbit coupling is left out, which can move the gradients at and beside Bi. In our tests it moved some heavy elements' by next to nothing, and Bi's in Bi₂Se₃ by over half."], "caution": "Some of these results are doubtful; see the notes after them.", "values": {"sites": {"La1": {"Vzz_1e21_V_per_m2": 4.22, "asymmetry": 0.06, "isotope": "139La", "quadrupole_coupling_size_MHz": 21.0, "highest_NQR_line_MHz": 4.5}, "La2": {"Vzz_1e21_V_per_m2": -4.72, "asymmetry": 0.28, "isotope": "139La", "quadrupole_coupling_size_MHz": 23.5, "highest_NQR_line_MHz": 5.0}, "Bi1": {"Vzz_1e21_V_per_m2": -3.14, "asymmetry": 0.18, "Vzz_axis": "at 23° to its shortest bond (to La)", "isotope": "209Bi", "quadrupole_coupling_size_MHz": 32.0, "highest_NQR_line_MHz": 5.33}, "Bi2": {"Vzz_1e21_V_per_m2": 2.64, "asymmetry": 0.11, "Vzz_axis": "at 38° to its shortest bond (to La)", "isotope": "209Bi", "quadrupole_coupling_size_MHz": 26.9, "highest_NQR_line_MHz": 4.48}, "As": {"Vzz_1e21_V_per_m2": 1.66, "asymmetry": 0.31, "isotope": "75As", "quadrupole_coupling_size_MHz": 12.5, "highest_NQR_line_MHz": 6.36}, "S": {"Vzz_1e21_V_per_m2": 1.1, "asymmetry": 0.04, "isotope": "33S", "quadrupole_coupling_size_MHz": 1.84, "highest_NQR_line_MHz": 0.92}}}, "structure": {"cell": {"a": 8.919, "b": 8.984, "c": 12.64}, "sites": [["La", "8h", 0, 0.0142, 0.7429], ["La", "8i", 0.2359, 0.25, 0.5072], ["Bi", "4a", 0, 0, 0], ["Bi", "4c", 0.25, 0.25, 0.25], ["As", "4d", 0.25, 0.25, 0.75], ["S", "4b", 0, 0, 0.5]], "relaxed_in": "r²SCAN+rVV10", "starting_structure": "a calculated one from the Alexandria database"}, "ground_state": {"method": "r²SCAN+rVV10", "program": "dft", "energy_above_hull_meV_per_atom": 48, "magnetic_order": "none"}, "notes_on_the_results": {"notes": ["At Bi2, a coarser mesh of k-points changes the gradient by 17%.", "By Löwdin's projections, Bi1's p orbital along the axis of Vzz holds 1.27 electrons, and the two across it 1.27 each on average; Bi2's p orbital along the axis of Vzz holds 1.28 electrons, and the two across it 1.27 each on average. These counts move charge from anions to cations, so they compare only between sites with like neighbours, and to about 0.03 electron. In our tests an imbalance of under 0.2 electron followed the gradient poorly.", "At La1, La2, As and S, a coarser mesh of k-points may change the gradient by up to a quarter, or by 0.04 × 10²¹ V/m² where it is small."]}, "run_times": {"this_property": ["r²SCAN+rVV10 single point with electric field gradients, 2 runs (16 atoms, 800 eV cutoff): 73 s (192 k-points) and 92 s (7×7×7 k-mesh) on 16 vCPUs (Intel Xeon).", "r²SCAN+rVV10 single point (16 atoms, 192 k-points): 28 s on 16 vCPUs (Intel Xeon).", "Together these used 51 vCPU-minutes."]}}